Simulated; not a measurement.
{"film": "amorphous In–Ga–Zn oxide (In:Ga:Zn = 4:1:1)", "defect": "an oxygen vacancy", "method": "Plane-wave PAW DFT in VASP 6.6.1, with the potentials In_d, Ga_d_GW, Zn, O and H, at 450 eV, in a periodic amorphous cell of about 72 metal atoms, made self-consistent at the one k-point (¼, ¼, ¼). Each run begins with a rough one in PBEsol, which in a charged cell gives a BRMIX warning, as it starts from neutral atoms. Every run is a single point at a structure that r²SCAN relaxed in our DFT code, in a cell that a learned potential had quenched. A defect's structure is a minimum from a search about one site. It needn't be the lowest there, nor its charge the stable one. The cell has one defect for about 100 O, and a uniform background cancels any charge. Its O are matched to the perfect film's by the least movement, which also names any vacant site, and a distance from the defect is from the nearest of that site and its H. r²SCAN and LAK are meta-GGAs, and HSE06 is a screened hybrid. A quadrupole coupling, as NMR sees it, is C_Q = eQV_zz/h, where V_zz is the largest principal value in size of the electric field gradient at the nucleus, with the atoms at rest and no spin. η is that tensor's asymmetry, from 0 to 1, and near 1 the sign of C_Q means little. Q is 2.85783 for ²H, −25.58 for ¹⁷O, 772 for ¹¹⁵In, 107 for ⁷¹Ga and 122 for ⁶⁷Zn, in mb (Pyykkö, Mol. Phys. 116, 1328, 2018), the last good to 8%. The cores are frozen, so their polarisation is left out. The atoms described are any H, any hydroxyl's O, the nearest metal to any H on metal and, where electrons are trapped, the nearby metal or pair of metals whose spheres gain most s electrons in r²SCAN. Beside an H, those must also match the metals that hold the electrons in our DFT code. If that leaves no O or no metal, the most changed one is added, which is that within 4 Å whose 1s level the defect moves most, up or down. In, Ga and Zn count as bonded to O within 2.65, 2.35 and 2.5 Å, and to H within 2.45, 2.2 and 2.25, and H to O within 1.3.", "film's_making": "The film is modelled by 7 cubic, periodic and stoichiometric cells of 174 atoms, with no surface and no hydrogen of their own. A learned potential cooled each from a melt, at 10 K/ps from 1,900 to 700 K, at no pressure. 1 more of this film's cells was dropped for beginning to crystallise. r²SCAN relaxed the cells to zero pressure, though a cube keeps a shear stress of about 1 GPa, and aged them: it put a vacancy (neutral, and +2) or a proton at each O, or a hydride beside each metal atom, relaxed, undid that and relaxed again, and kept any form that was over 0.04 eV lower with no O–O or metal–metal bond. A wider search can still find lower ones. A sputtered or ALD film isn't made so, and its structure may differ.", "known_errors": "Against PySCF's r²SCAN with all electrons in 11 small molecules, the gradients at In, Ga and Zn were on average 10 to 12% too small with the usual potentials, and 2 to 4% with semicore ones, which free the next s and p shells. With either they were about 4% too small at O, and 3% too large at H. In four cells of amorphous InGaZnO₄, semicore potentials raised In's by 10%, Ga's by 9% and Zn's by 4%. No value here is corrected for that. In five defects' cells with the usual potentials, a cutoff of 600 eV or four k-points moved an element's in r²SCAN by under 1% on average. No larger cell was tried, and no second code has repeated a film.", "lab_check": "Against seven measured couplings of Zn, Ga and O in crystalline oxides and hydroxides, r²SCAN's median miss was 20%, which misses our bar of 15%, LAK's 20% and HSE06's 18%. r²SCAN's were 20 to 26% too small at three Ga, 43% at the one Zn, and up to 17% too large at three O. With semicore potentials, which we tried afterwards, its median miss was 18%. We found none at In or H, or in a film.", "series": "Quadrupole couplings: oxygen vacancies in amorphous In–Ga–Zn oxide (In:Ga:Zn = 4:1:1)", "cell": {"name": "cell 7, site 164, from a later search", "atoms_with_no_defect": "In48 Ga12 Zn12 O102", "side_Å": 13.24, "film's_density_g/cm³": 6.37}, "charge": "0", "metals_about_the_vacant_site_in_the_perfect_film": "In2GaZn", "atoms_within_4_Å_of_the_defect_or_described_below,_by_their_numbers_in_this_cell,_xyz_in_Å": "the vacant site: 0.00 0.00 0.00; Zn 60: 0.07 0.44 1.67; Ga 58: 1.66 -0.93 0.49; O 148: -1.95 0.77 1.02; In 37: -2.15 -1.09 -0.05; O 97: 2.32 0.51 -0.59; In 8: 1.10 2.11 -1.02; O 89: -0.99 -1.93 -1.53; O 160: 0.93 2.13 1.58; O 147: 2.04 -2.20 -0.88; O 92: -0.95 2.82 -1.05; Ga 50: -2.41 2.10 -0.22; O 103: -1.73 -2.45 1.51; O 153: -3.05 0.84 -1.46; O 128: -0.94 0.08 3.39; Zn 69: 0.50 -3.25 -1.34; O 78: 3.23 -1.20 1.46; O 127: 1.53 -0.79 -3.44; In 28: 3.18 -0.62 -2.20; O 144: 1.22 2.03 -3.13; Ga 59: -2.62 0.67 2.86; Ga 49: -1.52 -1.64 -3.25; In 13: -0.79 -2.02 3.36", "about_this_form": ["In r²SCAN this form's highest filled level lies 0.3 to 0.7 eV under the conduction edge. ", "The perfect film here is a lower form of the cell, to which the search for this defect led."], "nuclei": [{"nucleus": "¹⁷O of atom 148", "is": "the most changed O within 4 Å", "neighbours_(and_how_many_O_each_metal_has)": "Ga at 1.88 Å (4 O), Ga at 1.96 Å (4 O), Zn at 2.15 Å (3 O), In at 2.16 Å (5 O)", "from_the_defect_Å": 2.33, "in_the_perfect_film": "Ga at 1.86 Å (4 O), Ga at 1.95 Å (4 O), Zn at 2.05 Å (4 O), In at 2.26 Å (6 O)", "moved_from_there_Å": 0.36, "in_the_perfect_film_in_r²SCAN": {"C_Q_MHz": -2.51, "η": 0.38}, "C_Q_MHz": {"r²SCAN": 2.61, "LAK": 2.46, "HSE06": 2.76}, "η": {"r²SCAN": 0.36, "LAK": 0.35, "HSE06": 0.34}}, {"nucleus": "⁷¹Ga of atom 58", "is": "a metal with a share of the trapped electrons", "neighbours": "O at 1.86, 1.91 and 1.92 Å; nearest metal Zn at 2.41 Å", "from_the_defect_Å": 1.97, "in_the_perfect_film": "O at 1.82, 1.85, 1.88 and 1.90 Å; nearest metal Zn at 3.02 Å", "moved_from_there_Å": 0.16, "s_electrons_gained_in_r²SCAN": 0.09, "in_the_perfect_film_in_r²SCAN": {"C_Q_MHz": 19.3, "η": 0.56}, "C_Q_MHz": {"r²SCAN": -19.0, "LAK": -20.4, "HSE06": -20.4}, "η": {"r²SCAN": 0.64, "LAK": 0.6, "HSE06": 0.61}}, {"nucleus": "⁶⁷Zn of atom 60", "is": "a metal with a share of the trapped electrons", "neighbours": "O at 1.90, 2.03 and 2.15 Å; nearest metal Ga at 2.41 Å", "from_the_defect_Å": 1.73, "in_the_perfect_film": "O at 1.85, 1.95, 2.03 and 2.05 Å; nearest metal Ga at 2.81 Å", "moved_from_there_Å": 0.61, "s_electrons_gained_in_r²SCAN": 0.06, "in_the_perfect_film_in_r²SCAN": {"C_Q_MHz": 33.4, "η": 0.74}, "C_Q_MHz": {"r²SCAN": 27.2, "LAK": 28.0, "HSE06": 28.3}, "η": {"r²SCAN": 0.47, "LAK": 0.46, "HSE06": 0.49}}], "other_atoms_within_4_Å": {"columns": "the atom (and its neighbours), its distance from the defect in Å, C_Q in MHz in the perfect film in r²SCAN, the same here in r²SCAN, LAK and HSE06, and η here in r²SCAN", "rows": ["In 37 (5 O, was 6 O) 2.41 -143 -159 -158 -168 0.68", "O 97 (In2Ga, was In3Ga) 2.44 2.05 -3.42 -3.20 -3.67 0.99", "In 8 (5 O, was 6 O) 2.59 -145 250 247 261 0.95", "O 89 (InGaZn) 2.65 5.51 5.67 5.22 5.93 0.48", "O 160 (In3Zn) 2.81 3.17 4.72 4.33 4.98 0.41", "O 147 (InGaZn2) 3.13 2.96 2.57 2.45 2.59 0.49", "O 92 (In2Ga) 3.15 5.32 5.44 5.07 5.72 0.29", "Ga 50 (4 O) 3.21 17.7 15.5 15.5 16.1 0.32", "O 103 (In2Ga) 3.36 5.60 6.03 5.61 6.29 0.12", "O 153 (In2GaZn) 3.49 2.23 2.45 2.33 2.56 0.22", "O 128 (In2GaZn) 3.52 -2.26 -2.57 -2.47 -2.67 0.11", "Zn 69 (4 O) 3.55 12.9 -17.2 -17.3 -17.8 0.58", "O 78 (In2Ga) 3.74 5.70 3.54 3.31 3.76 0.41", "O 127 (InGaZn) 3.85 5.02 5.06 4.71 5.26 0.40", "In 28 (6 O) 3.92 -173 138 135 143 0.57", "O 144 (InGaZn) 3.92 5.24 4.85 4.55 5.02 0.65", "Ga 59 (4 O) 3.93 -27.0 27.8 27.9 28.7 0.77", "Ga 49 (4 O) 3.95 -10.2 8.9 8.9 9.2 0.84", "In 13 (5 O, was 6 O) 4.00 -154 231 227 245 0.65"]}, "run_times": ["r²SCAN ground state, with core levels and field gradients, in VASP, 2 runs (173 to 174 atoms): 662 to 695 s each on 16 vCPUs (Intel Xeon).", "LAK ground state, with core levels and field gradients, in VASP (173 atoms): 732 s on 16 vCPUs (AMD EPYC).", "HSE06 ground state, with core levels and field gradients, in VASP (173 atoms): 4,867 s on 16 vCPUs (Intel Xeon)."]}